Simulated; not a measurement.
{"material": "amorphous SiO₂/largely crystalline HfO₂ with an oxide layer of 50% Mg and 50% Tm, at 3.6×10¹⁴ cations/cm²", "family": "thinner and thicker dipole layers between amorphous silica and largely crystalline hafnia", "design": {"dopant": "Mg", "codopant": "Tm", "share": 50, "cations": 4}, "added_cations_1e14_per_cm2": {"Mg": 1.81, "Tm": 1.81}, "method": "Learned potentials made this structure. NEP89 quenched the two films, and PET-MAD relaxed them, and then, with every mass set to 25 u, melted the middle of the stack at 5000 K, held it at 3200 K for 4.5 ps, cooled it to 1400 K in 9 ps and then to 100 K, and relaxed it. r²SCAN in our DFT code at 500 eV (PAW, Γ point, dipole correction) then relaxed it for up to 12 steps, towards 0.12 eV/Å. Atoms tagged 0 stayed where the potentials put them, and those tagged 2 moved as one body. The undoped stacks' and crystalline oxides' values were calculated beforehand in our DFT code, with the same PAW files. A threshold shift is the vacuum step of a blank, which is the same stack with a layer of HfO₂, less this stack's. The learned potential is poor for open 4f shells, so it melted Lu in place of Tm, and only the DFT relaxation tells the two apart. There Tm is trivalent, with its 4f electrons held in the core, so their levels are left out of the gap. The blank's layer has as many cations as this one. What HSE06 adds to the blank is taken from a blank with eight. No cell was tested for whether bonds still join the silica to the hafnia.", "check_against_measurements": "At this dose the method failed its check. With La, Al and Y, mean shifts from the blank were 0.165 V off, where predicting no shift gives 0.166, though the three came out in the measured order. From the stack with no layer, which wasn't the check's zero, they were 0.05 V off. The measured values were interpolated or scaled from other doses, and the other elements and quantities are unchecked at this one. Measured with Mg alone, in other stacks: −0.2 V (Ritzenthaler et al., ICICDT 2015) and −0.5 V (Sato et al., VLSI Symposium 2008), both at unknown doses. No measured shift was compared for Tm.", "limits": "There is no silicon channel, gate metal or fixed charge, and the layer was put at the interface by hand. The potentials have no explicit long-range electrostatics. PET-MAD's energies favour large dipoles more than r²SCAN's do, so it probably exaggerates differences between layers. The slab's free faces can set its gap. The melt's height is fixed by an assumed volume for each oxide, which the added thickness mostly repeats.", "note": "This is one small glass. Its step scatters from glass to glass by 0.6 to 1.2 V, depending on the layer, so only the mean of many is a prediction. A state's shares are as our DFT code divides it among the atoms, and another division would give other shares.", "caution": "Some of these results are doubtful; see the notes after them.", "zero_of_the_shifts": "The blank only adds HfO₂ to HfO₂, which should shift nothing, yet its vacuum step lies 0.21 ± 0.05 V from that of the stack with no layer, for an unknown cause. So the zero of these shifts is unsure by about that much, and those from the blank were mostly more negative than the measured ones.", "threshold_shift_of_all_cells_V": {"mean": -0.26, "standard_error": 0.084, "cells": 127, "mean_from_the_stack_with_no_layer": -0.047}, "r2SCAN": {"vacuum_step_hafnia_less_silica_eV": -1.736, "slab_gap_eV": 3.825, "highest_filled_state_shares": {"O": 0.96, "Si": 0.03, "Hf": 0.0, "Mg": 0.01, "Tm": 0.0}, "lowest_empty_state_shares": {"O": 0.38, "Si": 0.0, "Hf": 0.62, "Mg": 0.0, "Tm": 0.0}, "threshold_shift_V": 0.068, "largest_force_left_eV_per_angstrom": 0.314, "dopants": {"Mg": {"effective_coordination_number": 4.02, "oxygen_bond_angstrom": 2.026, "share_of_its_oxygens_on_Si": 0.75, "share_of_its_oxygens_on_Hf": 0.38}, "Tm": {"effective_coordination_number": 4.99, "oxygen_bond_angstrom": 2.185, "share_of_its_oxygens_on_Si": 0.56, "share_of_its_oxygens_on_Hf": 0.44}}, "Si_O_Si_bridges": 41, "oxygens_on_one_Si": 14, "O_O_bonds": 0}, "structure_from_the_learned_potentials": {"cell_angstrom": [10.5, 10.5, 28.0], "elements": "O O O Si O O Si O O Si Si Si O O Si Si O Si O Si O Si Si Si O O Si O Si O O O Si Si O O Si O O Si O O Si O O O O O O O O O O Si O Si Si O O Si O O O O O O O O Si O O O O O O O Hf Hf Hf Hf Hf Hf O Hf O Hf O O O O Hf O Hf O O O Hf O O Hf O O O O O O Hf Hf O O O O Hf Hf O O O O O O O O O O Hf O O O O O Hf Hf Hf Hf O Hf O Hf O O O O O Hf Mg Tm Tm O Mg O O O O", "tags": "100100001000001110111101111100100010100001000010111100110001100001110101211222212111111212221122221122111111212121212111212221212211222212121221111111111", "positions_angstrom": [[10.131, 2.303, 13.819], [1.394, 6.51, 7.752], [8.62, 4.161, 5.494], [0.903, 6.88, 11.372], [8.257, 10.079, 9.034], [5.277, 7.773, 5.966], [3.845, 8.242, 6.534], [9.301, 0.424, 6.933], [6.821, 6.502, 11.567], [4.896, 7.31, 9.245], [1.675, 0.043, 9.12], [8.517, 4.153, 8.622], [9.757, 8.275, 7.666], [2.667, 0.768, 8.083], [7.467, 0.644, 10.108], [7.492, 4.993, 11.527], [8.461, 4.937, 12.905], [6.628, 7.547, 6.82], [4.275, 5.901, 9.822], [1.902, 9.892, 15.046], [3.942, 2.072, 10.069], [3.753, 7.473, 15.749], [4.367, 3.67, 6.537], [5.499, 7.358, 11.979], [10.398, 9.819, 11.795], [10.345, 6.687, 12.571], [9.227, 6.236, 13.667], [1.896, 8.116, 11.765], [2.022, 5.938, 6.369], [6.277, 7.185, 8.387], [6.246, 0.022, 10.937], [3.202, 4.806, 6.403], [3.911, 0.792, 7.072], [8.727, 9.536, 7.584], [6.656, 2.117, 9.672], [3.847, 7.892, 8.138], [1.461, 9.67, 11.882], [3.892, 2.138, 6.114], [4.679, 3.568, 8.126], [0.535, 7.675, 8.472], [0.061, 2.708, 6.663], [6.462, 3.832, 11.768], [7.195, 4.681, 6.165], [7.486, 8.92, 6.752], [1.434, 8.998, 8.716], [0.747, 5.16, 5.652], [3.496, 7.754, 17.37], [3.81, 9.864, 6.292], [0.136, 7.124, 9.954], [8.352, 1.192, 11.392], [5.012, 8.196, 10.592], [1.934, 2.22, 11.937], [7.202, 4.192, 7.703], [10.064, 4.243, 6.314], [8.232, 7.354, 14.188], [3.55, 5.463, 11.246], [5.148, 2.332, 9.055], [7.341, 6.294, 6.104], [0.371, 0.977, 8.919], [3.477, 2.413, 11.572], [2.287, 10.41, 10.642], [2.702, 7.331, 5.78], [9.688, 4.899, 7.765], [8.979, 2.593, 8.739], [5.714, 4.137, 5.687], [1.944, 5.654, 11.184], [3.824, 3.972, 11.703], [8.296, 4.818, 10.096], [9.943, 1.676, 7.787], [2.11, 10.294, 13.26], [5.21, 1.019, 8.068], [4.393, 1.415, 12.498], [10.089, 0.897, 22.506], [7.34, 10.39, 14.16], [6.246, 7.495, 18.215], [1.34, 3.29, 20.49], [3.092, 4.707, 20.971], [1.34, 2.045, 22.077], [8.346, 7.289, 22.081], [9.972, 5.529, 17.017], [6.592, 4.708, 20.97], [6.951, 0.77, 15.971], [0.382, 1.366, 18.08], [8.106, 8.546, 18.402], [8.015, 4.538, 16.4], [1.616, 1.952, 13.863], [0.179, 10.209, 14.776], [8.351, 8.539, 20.498], [5.92, 1.869, 17.344], [1.342, 5.818, 20.69], [10.093, 9.954, 20.984], [1.343, 8.539, 20.497], [1.045, 3.096, 18.424], [8.483, 6.852, 17.371], [10.096, 8.586, 22.46], [3.091, 8.588, 22.454], [8.341, 2.042, 22.076], [3.09, 3.34, 22.446], [2.338, 0.916, 15.448], [6.538, 5.849, 17.036], [10.09, 3.338, 22.451], [4.841, 0.569, 20.687], [8.263, 9.795, 16.799], [5.57, 9.802, 16.385], [6.655, 9.9, 18.929], [1.331, 9.41, 16.628], [2.921, 4.4, 16.052], [8.714, 3.358, 14.894], [4.843, 5.822, 20.682], [10.124, 4.468, 18.788], [6.589, 3.339, 22.441], [0.859, 6.732, 17.697], [3.089, 9.956, 20.98], [4.943, 9.1, 18.143], [3.096, 6.145, 22.499], [6.424, 4.713, 18.767], [8.343, 0.566, 20.691], [8.884, 1.709, 16.129], [0.964, 3.996, 16.603], [3.134, 9.768, 18.89], [3.091, 0.899, 22.502], [2.863, 6.184, 15.367], [1.339, 0.567, 20.692], [4.839, 3.295, 20.487], [6.591, 9.956, 20.979], [3.052, 3.559, 18.224], [6.593, 6.145, 22.498], [2.752, 3.431, 14.432], [8.347, 3.29, 20.489], [8.344, 5.818, 20.687], [10.112, 0.118, 16.785], [5.111, 3.286, 18.304], [4.84, 2.045, 22.071], [4.844, 7.292, 22.077], [10.092, 6.144, 22.503], [10.093, 4.705, 20.975], [7.037, 2.464, 14.451], [1.343, 7.29, 22.082], [4.278, 6.374, 12.373], [6.594, 8.587, 22.451], [10.111, 9.316, 18.624], [4.842, 8.544, 20.495], [6.589, 0.899, 22.5], [1.594, 8.436, 18.316], [4.651, 9.975, 11.779], [9.227, 0.281, 13.181], [6.481, 1.902, 12.424], [4.91, 4.533, 16.674], [6.651, 8.491, 14.577], [9.918, 5.355, 14.891], [5.374, 7.117, 15.619], [3.088, 8.728, 14.945], [5.536, 8.579, 12.987]]}, "structure_after_r2SCAN": {"cell_angstrom": [10.5, 10.5, 28.0], "elements": "O O O Si O O Si O O Si Si Si O O Si Si O Si O Si O Si Si Si O O Si O Si O O O Si Si O O Si O O Si O O Si O O O O O O O O O O Si O Si Si O O Si O O O O O O O O Si O O O O O O O Hf Hf Hf Hf Hf Hf O Hf O Hf O O O O Hf O Hf O O O Hf O O Hf O O O O O O Hf Hf O O O O Hf Hf O O O O O O O O O O Hf O O O O O Hf Hf Hf Hf O Hf O Hf O O O O O Hf Mg Tm Tm O Mg O O O O", "tags": "100100001000001110111101111100100010100001000010111100110001100001110101211222212111111212221122221122111111212121212111212221212211222212121221111111111", "positions_angstrom": [[10.332, 2.875, 13.635], [1.394, 6.51, 7.752], [8.62, 4.161, 5.494], [1.055, 6.872, 11.256], [8.257, 10.079, 9.034], [5.277, 7.773, 5.966], [3.845, 8.242, 6.534], [9.301, 0.424, 6.933], [6.93, 6.557, 11.514], [4.896, 7.31, 9.245], [1.675, 0.043, 9.12], [8.517, 4.153, 8.622], [9.757, 8.275, 7.666], [2.667, 0.768, 8.083], [7.529, 0.686, 10.091], [7.634, 5.079, 11.546], [8.634, 5.197, 12.92], [6.628, 7.547, 6.82], [4.312, 5.904, 9.819], [2.65, 10.261, 14.82], [3.93, 2.076, 10.065], [4.355, 7.875, 15.708], [4.367, 3.67, 6.537], [5.623, 7.408, 11.951], [10.637, 9.815, 12.005], [10.544, 6.905, 12.485], [9.471, 6.51, 13.6], [2.093, 8.098, 11.443], [2.022, 5.938, 6.369], [6.277, 7.185, 8.387], [6.411, 0.036, 11.021], [3.202, 4.806, 6.403], [3.911, 0.792, 7.072], [8.727, 9.536, 7.584], [6.646, 2.134, 9.69], [3.847, 7.892, 8.138], [1.686, 9.608, 11.854], [3.892, 2.138, 6.114], [4.679, 3.568, 8.126], [0.535, 7.675, 8.472], [0.061, 2.708, 6.663], [6.691, 3.885, 11.9], [7.195, 4.681, 6.165], [7.486, 8.92, 6.752], [1.434, 8.998, 8.716], [0.747, 5.16, 5.652], [4.056, 8.119, 17.328], [3.81, 9.864, 6.292], [0.166, 7.047, 9.917], [8.519, 1.315, 11.25], [5.068, 8.22, 10.579], [2.124, 2.238, 12.144], [7.202, 4.192, 7.703], [10.064, 4.243, 6.314], [8.519, 7.621, 14.182], [3.664, 5.469, 11.267], [5.148, 2.332, 9.055], [7.341, 6.294, 6.104], [0.371, 0.977, 8.919], [3.638, 2.42, 11.606], [2.312, 10.498, 10.618], [2.702, 7.331, 5.78], [9.688, 4.899, 7.765], [8.979, 2.593, 8.739], [5.714, 4.137, 5.687], [2.04, 5.586, 11.224], [4.011, 3.977, 11.669], [8.371, 4.842, 10.094], [9.943, 1.676, 7.787], [2.587, 9.966, 13.154], [5.21, 1.019, 8.068], [4.613, 1.45, 12.462], [10.676, 1.386, 22.295], [7.729, 10.781, 13.974], [6.848, 7.947, 18.117], [1.927, 3.779, 20.279], [3.679, 5.196, 20.76], [1.927, 2.534, 21.867], [8.933, 7.778, 21.87], [10.506, 5.942, 16.84], [7.179, 5.198, 20.76], [7.432, 1.148, 15.879], [1.09, 1.826, 17.717], [8.693, 8.998, 18.196], [8.534, 4.927, 16.374], [1.828, 2.508, 14.033], [0.764, 11.149, 14.583], [8.938, 9.028, 20.288], [6.391, 2.205, 17.266], [1.928, 6.307, 20.48], [10.68, 10.443, 20.773], [1.93, 9.028, 20.287], [1.642, 3.561, 18.225], [9.047, 7.277, 17.223], [10.683, 9.075, 22.249], [3.678, 9.077, 22.243], [8.928, 2.532, 21.865], [3.676, 3.829, 22.235], [3.101, 1.295, 15.04], [7.125, 6.31, 16.914], [10.677, 3.828, 22.24], [5.428, 1.058, 20.476], [8.846, 10.153, 16.542], [6.154, 10.114, 16.242], [7.253, 10.374, 18.719], [1.802, 9.761, 16.229], [3.509, 4.894, 15.899], [8.945, 3.771, 14.76], [5.43, 6.311, 20.472], [10.708, 4.91, 18.601], [7.176, 3.828, 22.231], [1.358, 7.219, 17.524], [3.676, 10.445, 20.769], [5.516, 9.525, 18.029], [3.683, 6.634, 22.288], [6.972, 5.163, 18.613], [8.93, 1.055, 20.481], [9.309, 2.138, 16.025], [1.538, 4.446, 16.414], [3.68, 10.249, 18.669], [3.678, 1.388, 22.291], [3.379, 6.683, 15.247], [1.926, 1.056, 20.482], [5.426, 3.785, 20.276], [7.178, 10.446, 20.768], [3.618, 4.078, 18.06], [7.18, 6.635, 22.287], [3.195, 3.899, 14.335], [8.934, 3.779, 20.279], [8.931, 6.308, 20.476], [10.634, 0.601, 16.534], [5.67, 3.736, 18.112], [5.427, 2.534, 21.861], [5.431, 7.781, 21.866], [10.679, 6.633, 22.292], [10.68, 5.194, 20.764], [7.28, 2.772, 14.479], [1.93, 7.78, 21.871], [4.406, 6.414, 12.362], [7.181, 9.077, 22.24], [10.703, 9.841, 18.41], [5.429, 9.033, 20.284], [7.176, 1.388, 22.289], [2.12, 8.924, 18.072], [4.78, 10.009, 11.863], [9.629, 0.774, 12.988], [6.688, 1.912, 12.497], [5.503, 4.935, 16.484], [7.033, 8.875, 14.425], [10.291, 5.682, 14.764], [5.935, 7.464, 15.577], [3.938, 9.245, 14.992], [5.762, 8.619, 12.959]]}, "notes_on_the_results": {"known_limit": "Where our DFT code holds a lanthanide's 4f shell in the core, it uses pslibrary's PAW files with an added f projector. That projector was set by agreement with VASP, so a repeat in VASP isn't wholly independent. "}, "run_times": ["melt and quench of 2 cells with the learned potential PET-MAD, 64 runs (153 atoms): 1,889 to 3,567 s each on 4 vCPUs (AMD EPYC, Intel Xeon).", "r²SCAN relaxation in our DFT code, 128 runs (153 atoms): 100 to 646 s each on 16 vCPUs (AMD EPYC, Intel Xeon).", "HSE06 single point in our DFT code, 4 runs (153 atoms): 414 to 759 s each on 16 vCPUs (AMD EPYC)."]}